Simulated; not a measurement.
{"formula": "MgBeS2", "space_group": "Cm", "property": "Seebeck coefficient against doping and temperature", "of": {"carriers": "electrons"}, "method": {"name": "Boltzmann equation at a constant relaxation time, on r²SCAN's bands with spin–orbit coupling", "program": "The DFT code and BoltzTraP2 26.3.1", "known_error": "In our only tests with gaps over 1 eV in r²SCAN, on three oxides and TiCoSb, whose gaps reach 2.2 eV, it fell short of all 14 measured coefficients, typically by a third."}, "notes": ["BoltzTraP2 interpolated the bands from 568 k-points that symmetry leaves distinct, and misses further points near the edges by about 1 meV.", "Each mass is that of one parabolic band with as many electrons and the same conductivity or Seebeck coefficient.", "The values without an axis are for grains of all orientations side by side. In so low a symmetry the axes are the conductivity's principal ones, which are found anew at each doping and temperature.", "While one sign of carrier conducts, the coefficient depends on how the relaxation time changes with energy, and not on its length. The second set of values has scattering in proportion to the density of states, which in doped crystals missed measurements by more, nearly always falling short, and sometimes had the wrong sign.", "The highest power factor is sought among the dopings of 10¹⁷ to 10²¹ per cm³ that give the coefficient the carriers' own sign, and leave the Fermi level within 0.5 eV of the gap.", "Doping only moves the Fermi level in the static crystal's bands, which is crude at 10²¹ per cm³. Phonon drag and polarons are left out, and whether the crystal can be so doped or so heated isn't calculated.", "The remaining notes are on the crystal's structure and ground state.", "The gap in r²SCAN is typically 20 to 30% too narrow, by our tests."], "structure": {"cell": {"a": 12.232, "b": 3.672, "c": 6.567, "beta": 99.01}, "sites": [["Mg", "2a", 0, 0, 0], ["Mg", "2a", 0.2405, 0, 0.7218], ["Be", "2a", 0.4886, 0, 0.478], ["Be", "2a", 0.7478, 0, 0.2447], ["S", "2a", 0.2009, 0, 0.0758], ["S", "2a", 0.4408, 0, 0.772], ["S", "2a", 0.6644, 0, 0.5063], ["S", "2a", 0.9237, 0, 0.3229]], "relaxed_in": "r²SCAN", "starting_structure": "a calculated one from the Alexandria database"}, "values": {"net_doping_per_cm3": [1e+18, 1e+19, 1e+20, 1e+21], "seebeck_coefficient_microvolt_per_K": {"300 K": [-497, -302, -128, -30], "600 K": [-589, -391, -202, -59], "900 K": [-640, -442, -249, -86]}, "seebeck_coefficient_with_scattering_by_density_of_states_microvolt_per_K": {"300 K": [-438, -247, -92, -17], "600 K": [-536, -340, -157, -35], "900 K": [-590, -392, -202, -55]}, "seebeck_coefficient_by_axis_microvolt_per_K": {"best conducting": {"300 K": [-493, -306, -130, -34], "600 K": [-593, -395, -205, -65], "900 K": [-646, -448, -254, -92]}, "second": {"300 K": [-502, -298, -127, -34], "600 K": [-590, -392, -204, -65], "900 K": [-645, -447, -254, -93]}, "third": {"300 K": [-496, -301, -125, -17], "600 K": [-582, -385, -194, -39], "900 K": [-627, -429, -234, -62]}}, "conductivity_over_relaxation_time_1e18_per_ohm_m_s": {"300 K": [0.059, 0.59, 5.8, 49], "600 K": [0.057, 0.57, 5.6, 48], "900 K": [0.055, 0.55, 5.4, 47]}, "conductivity_over_relaxation_time_by_axis_1e18_per_ohm_m_s": {"best conducting": {"300 K": [0.062, 0.62, 6.3, 58], "600 K": [0.062, 0.62, 6.2, 57], "900 K": [0.061, 0.61, 6.0, 56]}, "second": {"300 K": [0.062, 0.62, 6.0, 55], "600 K": [0.059, 0.59, 5.8, 54], "900 K": [0.058, 0.58, 5.7, 54]}, "third": {"300 K": [0.053, 0.53, 5.1, 36], "600 K": [0.05, 0.5, 4.8, 34], "900 K": [0.046, 0.45, 4.4, 32]}}, "fermi_level_above_the_conduction_band_bottom_eV": {"300 K": [-0.08, -0.02, 0.07, 0.33], "600 K": [-0.22, -0.1, 0.04, 0.32], "900 K": [-0.38, -0.2, -0.01, 0.31]}, "conductivity_mass_in_electron_masses": {"300 K": [0.48, 0.48, 0.49, 0.57], "600 K": [0.5, 0.5, 0.5, 0.58], "900 K": [0.52, 0.52, 0.52, 0.6]}, "seebeck_mass_in_electron_masses": {"300 K": [1.0, 1.0, 1.1, 0.99], "600 K": [1.0, 1.0, 1.0, 1.0], "900 K": [1.0, 1.0, 1.0, 1.0]}, "highest_power_factor_over_relaxation_time_1e10_W_per_m_K2_s": {"300 K": 9.4, "600 K": 25, "900 K": 42}, "doping_at_that_power_factor_per_cm3": {"300 K": 9e+19, "600 K": 2e+20, "900 K": 4e+20}, "seebeck_coefficient_at_that_power_factor_microvolt_per_K": {"300 K": -133, "600 K": -143, "900 K": -148}, "gap_of_these_bands_eV": 3.77}, "ground_state": {"method": "r²SCAN", "program": "dft", "energy_above_hull_meV_per_atom": 82, "magnetic_order": "none"}, "notes_on_the_results": {"notes": ["The bands have a gap of 3.77 eV, against a gap of 3.78 eV without spin–orbit coupling.", "Within 0.3 eV of their bottom, the conduction bands have minima at the zone-boundary point k = (0.5, 0.5, −0.5) (2 valleys) and at the zone-boundary point k = (1, 0, 0) (one valley, 0.01 eV higher). Here k is in the reciprocal axes of the conventional cell. Valleys with a barrier of under 15 meV between them count as one."]}, "run_times": {"this_property": ["r²SCAN+SOC single point with band energies, 3 runs (8 atoms, 72 k-points): from 12 s (bands at 80 k-points) to 23 s (bands at 268 k-points) on 16 vCPUs (AMD EPYC), summing to 53 s.", "BoltzTraP2, band interpolation and Boltzmann transport (8 atoms, 16 bands, 568 irreducible k-points): 9 s on 4 vCPUs (Intel Xeon).", "BoltzTraP2, band interpolation and search for valleys (8 atoms, 16 bands, 568 irreducible k-points): 10 s on 4 vCPUs (Intel Xeon).", "Together these used 15 vCPU-minutes."]}}